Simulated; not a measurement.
{"formula": "C14H16N2OPd", "space_group": "P-1", "property": "relaxed structure and formation energy", "method": {"name": "r²SCAN+rVV10", "program": "dft", "known_error": "On molecular and organic crystals with hydrogen in our tests, none with a Hubbard U, it put 14 formation energies 0.1 eV per atom below their measured enthalpies, and made volumes 5% too small, on average. Its competing phases and elements may have used any of our builds. Put on one zero, their energies agreed within 0.13 meV per atom in nine of ten, but about one magnetic run in fifty ended in another state."}, "notes": ["The hull is built from a list of measured and predicted phases of these elements, in the same method. Most of those were relaxed by a learned potential and then loosely by DFT, which in a few left the potential's cell as it was.", "In our tests the cohesive energies of 22 transition metals missed by 0.4 eV per atom on average, and a compound carries its elements' errors in proportion.", "The formation energy leaves out zero-point energy, which matters with so much hydrogen.", "The cohesive energy is relative to free atoms, and not to free molecules.", "An organic compound can lie far above the hull and still keep, since its bonds change only over high barriers.", "The groups are judged by their atoms' distances, and leave out bonds to metals.", "A label such as N1 counts that element's sites, in the structure's order.", "The formation energy is relative to N₂ molecules, H₂ molecules, fcc Pd (ferromagnetic in r²SCAN+rVV10, unlike the real metal; the moments lower that metal by about 10 meV per Pd atom), graphite and O₂ molecules.", "Our list of phases has no other structure of this formula, so none was compared.", "In a crystal of molecules, the gap in r²SCAN+rVV10 was typically 35 to 45% narrower than by G₀W₀ in our tests."], "values": {"formation_energy_eV_per_atom": -0.069, "energy_above_hull_meV_per_atom": 189, "cohesive_energy_eV_per_atom": 4.84, "band_gap_eV": 2.04, "gap_is_direct": false, "least_direct_gap_eV": 2.06, "density_g_per_cm3": 1.8, "volume_Å3_per_atom": 9.06, "magnetic_order": "none", "covalent_groups_of_non_metals_per_formula_unit": {"C10H8N2": 1, "CH3": 1, "C3H5O": 1}, "dimensions_of_bonding": 0, "is_polar": false, "nearest_neighbours_Å": {"H–C": 1.08, "C–O": 1.24, "N–C": 1.33, "Pd–C": 2.03}, "neighbours": {"N1 and N2": "2 C at 1.33 to 1.35 Å (119° apart) and 1 Pd at 2.10 to 2.12 Å", "H1, H2, H3, H4, H5, H6, H7, H8, H9, H10, H11, H12, H13, H14, H15 and H16": "1 C at 1.08 to 1.10 Å", "Pd": "2 C at 2.03 and 2.08 Å and 2 N at 2.10 and 2.12 Å [PdC₂N₂ square, angles 78 to 98°; 1 more C at 2.73 Å]", "C1, C2, C4, C8, C11 and C13": "1 H at 1.08 Å and 2 C at 1.39 Å (C–C–C 119°)", "C3 and C12": "1 H at 1.08 Å, 1 N at 1.33 to 1.34 Å and 1 C at 1.39 Å (N–C–C 123°)", "C5": "3 H (1 at 1.09 and 2 at 1.10 Å) and 1 Pd at 2.03 Å", "C6 and C7": "1 N at 1.35 Å and 2 C at 1.39 to 1.47 Å", "C9": "2 H at 1.09 Å (113° apart), 1 C at 1.45 Å and 1 Pd at 2.08 Å (C–C–Pd 100°)", "C10": "3 H (2 at 1.09 and 1 at 1.10 Å) and 1 C at 1.52 Å", "C14": "1 O at 1.24 Å and 2 C at 1.45 and 1.52 Å", "O": "1 C at 1.24 Å"}, "lowest_mixture_of_other_formulas": [{"formula": "C", "share_of_atoms": 0.353}, {"formula": "CH4", "space_group": "I-43m", "share_of_atoms": 0.294, "formation_energy_eV_per_atom": -0.258, "structure_is_from": "the Materials Project"}, {"formula": "NH3·H2O", "space_group": "Pbca", "share_of_atoms": 0.206, "formation_energy_eV_per_atom": -0.675}, {"formula": "NH3", "space_group": "P2_13", "share_of_atoms": 0.118, "formation_energy_eV_per_atom": -0.365, "structure_is_from": "the Materials Project"}, {"formula": "Pd", "share_of_atoms": 0.029}], "energy_above_that_mixture_meV_per_atom": 189}, "structure": {"cell": {"a": 7.501, "b": 9.011, "c": 9.397, "alpha": 82.63, "beta": 81.54, "gamma": 80.44}, "sites": [["N", "2i", 0.137, 0.0583, 0.3199], ["N", "2i", 0.3139, 0.8583, 0.5037], ["H", "2i", 0.0178, 0.5213, 0.6218], ["H", "2i", -0.0094, 0.8606, 0.1325], ["H", "2i", 0.0283, 0.107, 0.1271], ["H", "2i", 0.0724, 0.6205, 0.844], ["H", "2i", 0.145, 0.302, 0.5611], ["H", "2i", 0.1654, 0.7183, 0.0668], ["H", "2i", 0.1961, 0.9115, 0.0323], ["H", "2i", 0.2826, 0.1557, 0.6948], ["H", "2i", 0.3107, 0.2666, 0.9349], ["H", "2i", 0.2814, 0.5566, 0.2179], ["H", "2i", 0.3347, 0.4529, 0.9575], ["H", "2i", 0.3259, 0.5436, 0.4041], ["H", "2i", 0.4517, 0.9592, 0.8552], ["H", "2i", 0.4382, 0.6409, 0.5556], ["H", "2i", 0.5229, 0.3066, 0.9744], ["H", "2i", 0.4689, 0.3058, 0.2166], ["Pd", "2i", 0.2357, 0.8284, 0.3025], ["C", "2i", -0.0036, 0.3062, 0.2382], ["C", "2i", 0.0272, 0.3608, 0.3625], ["C", "2i", 0.0525, 0.1544, 0.2215], ["C", "2i", 0.114, 0.2621, 0.4652], ["C", "2i", 0.1388, 0.8268, 0.1125], ["C", "2i", 0.1695, 0.111, 0.4407], ["C", "2i", 0.2678, 0.0009, 0.5419], ["C", "2i", 0.3148, 0.0399, 0.6688], ["C", "2i", 0.3476, 0.6018, 0.2951], ["C", "2i", 0.4068, 0.348, 0.9156], ["C", "2i", 0.4102, 0.9299, 0.7579], ["C", "2i", 0.404, 0.7528, 0.5909], ["C", "2i", 0.4546, 0.7838, 0.7188], ["C", "2i", 0.4635, 0.3814, 0.7545], ["O", "2i", 0.3448, 0.3946, 0.6723]], "relaxed_in": "r²SCAN+rVV10", "before_relaxation": {"source": "a measured one from the Crystallography Open Database", "space_group": "P-1", "cell": {"a": 7.674, "b": 9.148, "c": 9.486, "alpha": 84.01, "beta": 80.68, "gamma": 79.39}, "sites": [["N", "2i", 0.1379, 0.0545, 0.3187], ["N", "2i", 0.3122, 0.862, 0.5006], ["H", "2i", 0.0025, 0.5405, 0.6321], ["H", "2i", 0.018, 0.8375, 0.1267], ["H", "2i", 0.0328, 0.1074, 0.1389], ["H", "2i", 0.0587, 0.6393, 0.8352], ["H", "2i", 0.1426, 0.3019, 0.5388], ["H", "2i", 0.188, 0.7132, 0.0805], ["H", "2i", 0.1977, 0.886, 0.0395], ["H", "2i", 0.2734, 0.1474, 0.6864], ["H", "2i", 0.2968, 0.2919, 0.9261], ["H", "2i", 0.312, 0.5539, 0.2197], ["H", "2i", 0.3348, 0.4519, 0.9541], ["H", "2i", 0.3407, 0.5463, 0.3854], ["H", "2i", 0.4285, 0.9666, 0.8382], ["H", "2i", 0.431, 0.6594, 0.5628], ["H", "2i", 0.4887, 0.3084, 0.962], ["H", "2i", 0.4967, 0.2803, 0.2254], ["Pd", "2i", 0.2405, 0.8257, 0.3002], ["C", "2i", 0.0002, 0.2984, 0.2355], ["C", "2i", 0.0336, 0.3561, 0.3551], ["C", "2i", 0.0549, 0.1475, 0.2214], ["C", "2i", 0.1192, 0.2635, 0.4558], ["C", "2i", 0.1492, 0.8141, 0.1124], ["C", "2i", 0.1716, 0.1114, 0.4339], ["C", "2i", 0.2645, 0.0043, 0.5372], ["C", "2i", 0.3065, 0.0468, 0.6625], ["C", "2i", 0.3589, 0.6024, 0.2907], ["C", "2i", 0.3874, 0.3568, 0.9132], ["C", "2i", 0.3977, 0.94, 0.7523], ["C", "2i", 0.3988, 0.7596, 0.5884], ["C", "2i", 0.4426, 0.7948, 0.7143], ["C", "2i", 0.4526, 0.3851, 0.7544], ["O", "2i", 0.341, 0.3996, 0.6711]]}}, "measured": ["Measured at 100 K: a = 7.674 Å, b = 9.148 Å, c = 9.486 Å, α = 84.01°, β = 80.68° and γ = 79.39° (Sharma et al., Dalton transactions, 2012; COD 7030119). The relaxed volume is 4.3% smaller. In the measured cell, the relaxed fractional coordinates put every atom but H within 0.16 Å of its measured place, and every H within 0.31 Å. A measured place of H is often rough, above all where it was found with X-rays, which hardly see H and put it too near the atom that it is bonded to."], "notes_on_the_results": {"notes": ["DFT reaches this structure both by itself and after a learned potential has taken the relaxation's first steps. No distortion of lower symmetry was looked for, except any that an order of spins or orbitals brings, so the crystal may be unstable against one.", "The strongest bonds, judged by their lengths, form separate PdC₁₄ON₂H₁₆ groups, and the shortest contact between those is H–H at 2.15 Å. Between atoms other than H it is N–C at 3.22 Å.", "No moments survive from a start with parallel spins.", "The band gap is indirect, from the zone-boundary point k = (0.5, 0, 0.5) to the zone-boundary point k = (0.5, 0, 0). The least direct gap lies at a point near k = (0.35, −0.09, 0.13). Here k is in the reciprocal axes of the conventional cell."]}, "run_times": {"relaxation_and_ground_state": ["The learned potential PET-MAD, first guess at the structure, which DFT may not use (68 atoms): 54 s on 4 vCPUs (AMD EPYC).", "r²SCAN+rVV10 single point, 2 runs (68 atoms, spin-polarised): 15 s (3×3×3 k-mesh) and 16 s (18 k-points) on 16 vCPUs (AMD EPYC).", "r²SCAN+rVV10 relaxation, 4 runs (68 atoms): from 12 s (3×3×3 k-mesh, 2 steps) to 53 s (18 k-points, 15 steps) on 16 vCPUs, summing to 2.1 min.", "r²SCAN+rVV10 single point with band energies, 3 runs (68 atoms, 3×3×3 k-mesh): from 10 s (bands at 15 k-points) to 58 s (bands at 59 k-points) on 16 vCPUs, summing to 89 s.", "Together these used 69 vCPU-minutes."]}}